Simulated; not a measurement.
{"formula": "La2Cu3Au2", "space_group": "C2/m", "property": "relaxed structure and formation energy", "method": {"name": "r²SCAN", "program": "our DFT code", "known_error": "On alloys and other crystals with few anions or none in our tests, it missed measured formation enthalpies by 0.05 eV per atom and volumes by 1.5% on average. Its competing phases and elements may have used any of our builds. Put on one zero, their energies agreed within 0.13 meV per atom in nine of ten, but about one magnetic run in fifty ended in another state."}, "notes": ["A learned potential took the relaxation's first steps, and DFT finished it. No distortion of lower symmetry was looked for, except any that an order of spins or orbitals brings, so the crystal may be unstable against one.", "The values with spin–orbit coupling rest on a further run, with no atom moved. All the others leave it out. In our tests on six compounds, our DFT code and VASP differed by 0.01 eV per atom on average in the coupling's effect on the formation energy.", "The hull is built from a list of measured and predicted phases of these elements, in the same method. Most of those were relaxed by a learned potential and then loosely by DFT, which in a few left the potential's cell as it was.", "In our tests the cohesive energies of 22 transition metals missed by 0.4 eV per atom on average, and a compound carries its elements' errors in proportion.", "The states at the Fermi level are averaged over about 0.1 eV.", "A label such as Cu1 counts that element's sites, in the structure's order.", "The formation energy is relative to double hcp La, fcc Cu and fcc Au.", "Our list of phases has no other structure of this formula, so none was compared."], "values": {"formation_energy_eV_per_atom": -0.457, "energy_above_hull_meV_per_atom": 64, "cohesive_energy_eV_per_atom": 4.23, "band_gap_eV": 0.0, "states_at_fermi_level_per_eV_per_atom": 0.51, "unenhanced_sommerfeld_coefficient_mJ_per_K2_per_mol_of_atoms": 1.21, "density_g_per_cm3": 9.61, "volume_Å3_per_atom": 21.3, "magnetic_order": "none", "formation_energy_with_spin_orbit_eV_per_atom": -0.473, "band_gap_with_spin_orbit_eV": 0.0, "states_at_fermi_level_with_spin_orbit_per_eV_per_atom": 0.54, "dimensions_of_bonding": 3, "is_polar": false, "nearest_neighbours_Å": {"Cu–Cu": 2.37, "Cu–Au": 2.65, "La–Au": 3.09}, "neighbours": {"La": "5 Au at 3.09 to 3.47 Å, 8 Cu at 3.11 to 3.60 Å and 1 La at 3.97 Å", "Cu1": "2 Cu at 2.43 Å (180° apart), 4 Au at 2.68 Å and 6 La (2 at 3.51 and 4 at 3.60 Å) [distorted icosahedron]", "Cu2": "2 Cu at 2.37 and 2.43 Å, 2 Au at 2.65 Å and 5 La (1 at 3.11, 2 at 3.17 and 2 at 3.20 Å)", "Au": "4 Cu (2 at 2.65 and 2 at 2.68 Å), 1 Au at 3.09 Å and 5 La at 3.09 to 3.47 Å"}, "lowest_mixture_of_other_formulas": [{"formula": "LaCu13", "space_group": "Fm-3c", "share_of_atoms": 0.462, "formation_energy_eV_per_atom": -0.077, "structure_is_from": "the Materials Project"}, {"formula": "LaAu", "space_group": "Cmcm", "share_of_atoms": 0.308, "formation_energy_eV_per_atom": -0.9, "structure_is_from": "the Materials Project"}, {"formula": "La3Au4", "space_group": "R-3", "share_of_atoms": 0.231, "formation_energy_eV_per_atom": -0.904, "structure_is_by_analogy": true}], "energy_above_that_mixture_meV_per_atom": 64}, "structure": {"cell": {"a": 10.476, "b": 4.381, "c": 6.731, "beta": 105.16}, "sites": [["La", "4i", 0.334, 0, 0.2758], ["Cu", "2a", 0, 0, 0], ["Cu", "4i", 0.0604, 0, 0.3738], ["Au", "4i", 0.3822, 0, 0.806]], "relaxed_in": "r²SCAN", "before_relaxation": {"source": "a calculated one from the Alexandria database", "space_group": "C2/m", "cell": {"a": 10.465, "b": 4.446, "c": 6.753, "beta": 106.18}, "sites": [["La", "4i", 0.3397, 0, 0.2705], ["Cu", "2a", 0, 0, 0], ["Cu", "4i", 0.0693, 0, 0.3837], ["Au", "4i", 0.3744, 0, 0.8002]]}}, "notes_on_the_results": {"notes": ["No lower state came from starting with parallel or opposed spins."]}, "run_times": {"relaxation_and_ground_state": ["The learned potential PET-MAD, first guess at the structure, which DFT may not use (7 atoms): 12 s on 4 vCPUs (AMD EPYC).", "Our DFT code, r²SCAN single point, 8 runs (7 atoms): from 23 s (72 k-points, spin-polarised) to 60 s (240 k-points, spin-polarised, light settings) on 4 vCPUs (Intel Xeon), summing to 5.1 min.", "Our DFT code, r²SCAN single point, 4 runs (14 atoms, 120 k-points, spin-polarised, light settings): 8 to 13 s each on 16 vCPUs (AMD EPYC), summing to 38 s.", "Our DFT code, r²SCAN relaxation (7 atoms, 288 k-points, 6 steps): 9 s on 16 vCPUs (AMD EPYC).", "Our DFT code, r²SCAN single point with band energies (7 atoms, 288 k-points, bands at 418 k-points): 22 s on 16 vCPUs (Intel Xeon).", "Our DFT code, r²SCAN single point with density of states (7 atoms, 162 k-points, 1,296-point k-mesh for the density of states): 6 s on 16 vCPUs (AMD EPYC).", "Our DFT code, r²SCAN+SOC single point with density of states (7 atoms, 162 k-points, 1,296-point k-mesh for the density of states): 20 s on 16 vCPUs (AMD EPYC).", "Together these used 47 vCPU-minutes."]}}